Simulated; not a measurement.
{"formula": "ZnIn2S4", "space_group": "P-3m1", "property": "spin–orbit splittings at the band edges", "method": {"name": "r²SCAN with spin–orbit coupling", "program": "dft", "known_error": "In our tests on 11 semiconductors with no atom heavier than tellurium, r²SCAN's split-off energies were typically 5% under the measured ones (in Carrier and Wei, arXiv:cond-mat/0403409), while its gaps are usually too narrow, and its spin splittings have had only one test against measurement (Sakano et al., arXiv:1205.3005)."}, "notes": ["The bands, and so the gap, were made self-consistent with spin–orbit coupling, with no atom moved.", "The crystal has an inversion, which with time reversal keeps every level twofold, so no band's spins are split."], "caution": "The crystal's structure or ground state is in some doubt; see the notes after the results.", "structure": {"cell": {"a": 3.883, "c": 24.776}, "sites": [["Zn", "2d", "1/3", "2/3", 0.0421], ["In", "2c", 0, 0, 0.2316], ["In", "2d", "1/3", "2/3", 0.6068], ["S", "2d", "1/3", "2/3", 0.1835], ["S", "2d", "1/3", "2/3", 0.4388], ["S", "2d", "1/3", "2/3", 0.703], ["S", "2d", "1/3", "2/3", 0.9384]], "relaxed_in": "r²SCAN+rVV10", "starting_structure": "a calculated one from the Materials Project"}, "values": {"r²SCAN_gap_without_the_coupling_eV": 0.53, "r²SCAN_gap_with_the_coupling_eV": 0.54, "valence_top_at": "Γ", "conduction_bottom_at": "Γ", "valence_spin_splitting_meV": 0, "valence_spin_splitting_coefficient_α_eV_Å": 0, "conduction_spin_splitting_meV": 0, "conduction_spin_splitting_coefficient_α_eV_Å": 0}, "measured": ["Measured on ZnIn2S4 (phase not stated): optical gap 2.58 eV (powder, direct Tauc plot, solvothermal in ethylene glycol at 120 C, diffuse reflectance).", "Measured on ZnIn2S4 (hexagonal, P63mc): optical gap 2.44 eV (powder, hydrothermal flower-like particles about 1 um across, approximate value, UV-vis diffuse reflectance).", "Measured on ZnIn2S4 (phase not stated): optical gap 2.43 eV (powder, direct, hydrothermal microspheres, UV-Vis DRS Tauc plot)."], "ground_state": {"method": "r²SCAN+rVV10", "program": "dft", "energy_above_hull_meV_per_atom": 83, "magnetic_order": "none"}, "notes_on_the_results": {"notes": ["Without the coupling, neither edge is a threefold level that lies clear of the other bands, so no split-off energy is given.", "The remaining notes are on the crystal's structure and ground state.", "The crystal's relaxation moved far from the starting structure.", "The crystal lies 83 meV per atom above another structure of this formula, one from the Materials Project in space group Fd-3m.", "At its size, the gap in r²SCAN+rVV10 is typically 20 to 40% too narrow, by our tests, and can be under half the real one."]}, "run_times": {"this_property": ["r²SCAN single point, 2 runs (14 atoms): 8 s (36 k-points) and 12 s (144 k-points) on 4 vCPUs (AMD EPYC).", "r²SCAN single point with band energies (14 atoms, 144 k-points, bands at 72 k-points): 9 s on 16 vCPUs (AMD EPYC).", "r²SCAN single point with band energies (14 atoms, 144 k-points, bands at 18 k-points): 15 s on 4 vCPUs (AMD EPYC).", "r²SCAN+SOC single point with band energies (14 atoms, 98 k-points, with a search for the band edges over many further k-points): 14 s on 16 vCPUs (AMD EPYC).", "Together these used 8.5 vCPU-minutes."]}}